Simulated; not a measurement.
{"material": "amorphous SiO₂/largely crystalline HfO₂ with an oxide layer of 75% Al and 25% Sc", "family": "dipole layers between amorphous silica and largely crystalline hafnia", "design": {"dopant": "Sc", "codopant": "Al", "share": 75}, "added_cations_1e14_per_cm2": {"Al": 5.44, "Sc": 1.81}, "method": "Learned potentials made this structure. NEP89 quenched the two films, and PET-MAD relaxed them, and then, with every mass set to 25 u, melted the middle of the stack at 5000 K, held it at 3200 K for 4.5 ps, cooled it to 1400 K in 9 ps and then to 100 K, and relaxed it. r²SCAN at 500 eV (PAW, Γ point, dipole correction) then relaxed it for up to 12 steps, towards 0.12 eV/Å. Atoms tagged 0 stayed where the potentials put them, and those tagged 2 moved as one body. The undoped stacks' and crystalline oxides' values were calculated beforehand in the DFT code, with the same PAW files. A threshold shift is the vacuum step of a blank, which is the same stack with a layer of HfO₂, less this stack's.", "check_against_measurements": "This method missed its check: for six elements, differences between mean shifts were 0.32 V off, where 0.25 was allowed and predicting no change gives 0.44. That supports a large change's direction, and not its size. The other quantities are unchecked. Measured with Al alone, in other stacks: +40 mV for each 10¹⁴/cm² (Suarez-Segovia et al., IEEE Electron Device Letters), and +0.12 V for 0.56 nm of its oxide (Zheng et al., IEEE Transactions on Electron Devices, 2022). Measured with Sc alone, in other stacks: −0.05 V for a whole film of its oxide, with fixed charge taken out (Adachi et al., ECS Transactions 11(4), 157, 2007).", "limits": "There is no silicon channel, gate metal or fixed charge, and the layer was put at the interface by hand. The potentials have no explicit long-range electrostatics. PET-MAD's energies favour large dipoles more than r²SCAN's do, so it probably exaggerates differences between layers. The slab's free faces can set its gap. The melt's height is fixed by an assumed volume for each oxide, which the added thickness mostly repeats.", "note": "This is one small glass. Its step scatters from glass to glass by 0.6 to 1.2 V, depending on the layer, so only the mean of many is a prediction. A state's shares are as the DFT code divides it among the atoms, and another division would give other shares.", "zero_of_the_shifts": "The blank only adds HfO₂ to HfO₂, which should shift nothing, yet its vacuum step lies 0.26 ± 0.05 V from that of the stack with no layer, for an unknown cause. So the zero of these shifts is unsure by about that much, and those from the blank were mostly more negative than the measured ones.", "threshold_shift_of_all_cells_V": {"mean": 0.098, "standard_error": 0.076, "cells": 128, "mean_from_the_stack_with_no_layer": 0.363}, "r2SCAN": {"vacuum_step_hafnia_less_silica_eV": -1.321, "slab_gap_eV": 4.438, "highest_filled_state_shares": {"O": 0.93, "Si": 0.01, "Hf": 0.04, "Sc": 0.02, "Al": 0.0}, "lowest_empty_state_shares": {"O": 0.39, "Si": 0.0, "Hf": 0.61, "Sc": 0.0, "Al": 0.0}, "threshold_shift_V": -0.356, "largest_force_left_eV_per_angstrom": 0.114, "dopants": {"Al": {"effective_coordination_number": 4.19, "oxygen_bond_angstrom": 1.806, "share_of_its_oxygens_on_Si": 0.28, "share_of_its_oxygens_on_Hf": 0.67}, "Sc": {"effective_coordination_number": 4.09, "oxygen_bond_angstrom": 2.025, "share_of_its_oxygens_on_Si": 0.44, "share_of_its_oxygens_on_Hf": 0.89}}, "Si_O_Si_bridges": 42, "oxygens_on_one_Si": 12, "O_O_bonds": 0}, "structure_from_the_learned_potentials": {"cell_angstrom": [10.5, 10.5, 29.0], "elements": "O O O O Si O O Si Si Si O O Si O O O O Si Si O O O O O Si Si O Si O O O O O Si Si Si O Si Si Si Si O O O O O O Si O O O O O O O O O O Si Si Si O O Si O O Si O O O Si O O O Hf O O Hf O O O Hf O O Hf O Hf Hf O O O O Hf Hf Hf O O O Hf Hf O O O O O O O Hf Hf Hf Hf O O Hf Hf O O O O Hf O O Hf Hf O Hf O Hf O O O Hf O O O O O O Hf O O O O O O O O Sc O O O Al O O Al O Al Sc O Al Al O O Al", "tags": "01001011111001110110111010011010100000000111001001101010000100000110111021211212122221222112111221122222221111111222111112112112121212122222121111111111111111111111", "positions_angstrom": [[6.782, 2.084, 7.695], [10.395, 7.311, 10.209], [2.41, 1.189, 8.492], [6.141, 0.869, 5.455], [0.838, 8.295, 13.801], [6.708, 7.78, 6.724], [5.326, 8.005, 11.591], [10.327, 1.352, 11.661], [10.288, 5.668, 9.92], [6.679, 8.86, 11.808], [3.653, 2.921, 14.969], [4.824, 8.987, 5.576], [7.979, 6.825, 7.142], [4.924, 2.082, 12.154], [4.907, 5.938, 10.18], [3.966, 5.962, 12.649], [10.348, 5.186, 8.377], [2.393, 0.416, 9.998], [8.764, 7.369, 10.021], [9.706, 1.882, 8.098], [1.282, 1.185, 10.948], [7.17, 8.611, 13.336], [8.654, 5.737, 10.338], [5.014, 4.557, 7.892], [4.771, 0.465, 12.164], [10.426, 5.354, 6.762], [1.465, 5.712, 6.31], [0.12, 4.318, 12.459], [2.079, 9.393, 9.546], [2.702, 5.34, 8.588], [0.65, 4.877, 11.015], [10.083, 3.88, 6.205], [9.882, 2.901, 12.036], [9.359, 0.531, 8.932], [7.016, 2.098, 6.082], [4.957, 0.007, 6.184], [5.346, 5.989, 5.634], [6.513, 0.741, 8.552], [1.21, 9.049, 8.216], [5.143, 7.518, 6.243], [9.977, 2.309, 6.551], [7.911, 8.406, 10.873], [10.089, 0.594, 13.063], [1.294, 4.278, 13.516], [9.336, 6.486, 6.266], [7.905, 10.429, 8.571], [3.641, 0.21, 11.02], [2.366, 6.455, 7.461], [0.948, 1.643, 6.216], [6.231, 10.374, 11.698], [5.781, 1.391, 9.816], [7.331, 5.355, 7.331], [2.04, 8.214, 12.743], [8.602, 1.874, 5.742], [4.054, 3.485, 10.035], [1.222, 7.476, 8.006], [6.362, 3.542, 5.682], [3.753, 7.246, 7.107], [2.174, 0.802, 6.896], [5.206, 6.374, 11.725], [5.979, 4.816, 6.612], [10.334, 9.829, 8.491], [5.356, 10.391, 7.781], [4.13, 4.898, 9.209], [1.809, 9.721, 6.868], [5.967, 4.235, 19.413], [5.334, 2.691, 10.674], [3.577, 0.885, 6.076], [9.299, 0.838, 10.519], [6.71, 6.026, 12.409], [0.149, 0.611, 14.633], [8.545, 7.534, 8.462], [7.654, 5.625, 21.718], [7.059, 7.178, 15.309], [2.402, 6.744, 22.015], [1.204, 6.674, 17.665], [1.743, 4.673, 16.204], [9.404, 1.492, 22.016], [0.282, 9.784, 18.385], [7.652, 8.151, 21.526], [9.4, 1.692, 19.885], [4.152, 4.16, 23.115], [4.144, 2.904, 21.532], [5.902, 8.117, 23.478], [2.402, 1.495, 22.016], [9.372, 6.108, 15.737], [5.904, 6.743, 22.01], [4.151, 9.41, 23.113], [2.405, 5.31, 23.545], [7.722, 1.928, 17.867], [6.658, 3.892, 14.183], [0.649, 8.15, 21.529], [7.513, 8.264, 19.406], [2.14, 0.465, 18.206], [4.147, 2.962, 19.287], [5.905, 5.309, 23.538], [0.65, 2.901, 21.534], [5.629, 9.351, 19.149], [6.091, 0.552, 17.982], [5.903, 1.493, 22.015], [9.403, 2.865, 23.486], [2.4, 8.117, 23.484], [5.902, 0.057, 23.541], [2.403, 0.059, 23.542], [4.152, 0.378, 21.722], [7.652, 2.901, 21.53], [7.932, 9.872, 18.259], [5.654, 8.672, 14.839], [7.726, 3.136, 19.463], [0.573, 3.187, 19.462], [4.119, 7.985, 19.437], [4.194, 6.475, 18.023], [5.451, 9.824, 16.374], [0.652, 9.406, 23.113], [7.653, 9.405, 23.111], [9.403, 0.056, 23.543], [1.143, 1.861, 14.776], [2.395, 6.92, 19.99], [5.892, 6.896, 19.939], [9.424, 0.726, 17.804], [9.412, 7.456, 19.777], [7.653, 0.376, 21.724], [8.302, 6.827, 13.729], [5.447, 3.613, 15.717], [9.402, 8.114, 23.481], [0.806, 7.968, 19.234], [2.367, 1.782, 19.906], [7.654, 4.159, 23.111], [6.624, 4.87, 16.874], [9.402, 5.308, 23.54], [5.952, 1.708, 19.824], [0.653, 4.158, 23.118], [2.576, 0.091, 16.385], [5.901, 2.868, 23.483], [4.596, 10.361, 13.692], [0.653, 0.374, 21.723], [0.655, 5.623, 21.724], [2.401, 2.868, 23.488], [9.404, 6.742, 22.011], [4.144, 8.153, 21.528], [2.616, 9.256, 19.121], [4.152, 5.627, 21.723], [5.774, 1.791, 16.208], [4.134, 7.577, 14.811], [4.174, 4.023, 17.475], [0.639, 1.929, 17.886], [4.107, 1.293, 18.12], [7.515, 4.066, 12.473], [1.399, 6.985, 14.723], [9.283, 5.128, 13.014], [9.54, 0.648, 15.82], [0.647, 6.101, 16.074], [9.386, 4.22, 19.162], [0.809, 9.621, 14.698], [1.949, 3.4, 14.9], [9.835, 7.923, 13.341], [7.794, 6.139, 16.535], [4.035, 0.885, 15.48], [6.594, 3.632, 10.868], [2.993, 7.026, 13.63], [2.775, 5.254, 17.709], [2.285, 4.242, 19.115], [7.317, 6.874, 18.02], [5.832, 5.692, 18.382]]}, "structure_after_r2SCAN": {"cell_angstrom": [10.5, 10.5, 29.0], "elements": "O O O O Si O O Si Si Si O O Si O O O O Si Si O O O O O Si Si O Si O O O O O Si Si Si O Si Si Si Si O O O O O O Si O O O O O O O O O O Si Si Si O O Si O O Si O O O Si O O O Hf O O Hf O O O Hf O O Hf O Hf Hf O O O O Hf Hf Hf O O O Hf Hf O O O O O O O Hf Hf Hf Hf O O Hf Hf O O O O Hf O O Hf Hf O Hf O Hf O O O Hf O O O O O O Hf O O O O O O O O Sc O O O Al O O Al O Al Sc O Al Al O O Al", "tags": "01001011111001110110111010011010100000000111001001101010000100000110111021211212122221222112111221122222221111111222111112112112121212122222121111111111111111111111", "positions_angstrom": [[6.782, 2.084, 7.695], [10.411, 7.288, 10.207], [2.41, 1.189, 8.492], [6.141, 0.869, 5.455], [0.943, 8.197, 13.65], [6.708, 7.78, 6.724], [5.363, 7.94, 11.673], [10.344, 1.319, 11.636], [10.318, 5.65, 9.916], [6.716, 8.821, 11.807], [3.734, 2.794, 14.877], [4.824, 8.987, 5.576], [7.979, 6.825, 7.142], [4.938, 2.031, 12.138], [4.946, 5.942, 10.149], [4.08, 5.797, 12.633], [10.348, 5.186, 8.377], [2.409, 0.402, 9.984], [8.783, 7.326, 10.012], [9.706, 1.882, 8.098], [1.298, 1.16, 10.933], [7.258, 8.602, 13.318], [8.683, 5.693, 10.325], [5.014, 4.557, 7.892], [4.804, 0.412, 12.119], [10.426, 5.354, 6.762], [1.465, 5.712, 6.31], [0.201, 4.277, 12.411], [2.09, 9.382, 9.535], [2.702, 5.34, 8.588], [0.709, 4.838, 10.963], [10.083, 3.88, 6.205], [9.928, 2.875, 12.002], [9.359, 0.531, 8.932], [7.016, 2.098, 6.082], [4.957, 0.007, 6.184], [5.346, 5.989, 5.634], [6.513, 0.741, 8.552], [1.21, 9.049, 8.216], [5.143, 7.518, 6.243], [9.977, 2.309, 6.551], [7.924, 8.355, 10.858], [10.08, 0.538, 13.008], [1.406, 4.206, 13.426], [9.336, 6.486, 6.266], [7.905, 10.429, 8.571], [3.653, 0.174, 10.998], [2.366, 6.455, 7.461], [0.948, 1.643, 6.216], [6.256, 10.324, 11.622], [5.76, 1.391, 9.802], [7.331, 5.355, 7.331], [2.139, 8.034, 12.594], [8.602, 1.874, 5.742], [4.044, 3.493, 10.049], [1.222, 7.476, 8.006], [6.362, 3.542, 5.682], [3.753, 7.246, 7.107], [2.174, 0.802, 6.896], [5.292, 6.296, 11.708], [5.979, 4.816, 6.612], [10.334, 9.829, 8.491], [5.356, 10.391, 7.781], [4.13, 4.898, 9.209], [1.809, 9.721, 6.868], [6.051, 4.116, 19.286], [5.323, 2.684, 10.673], [3.577, 0.885, 6.076], [9.294, 0.836, 10.51], [6.81, 5.978, 12.358], [0.238, 0.508, 14.531], [8.545, 7.534, 8.462], [7.749, 5.52, 21.582], [7.101, 7.054, 15.209], [2.497, 6.64, 21.879], [1.297, 6.569, 17.54], [1.833, 4.579, 16.086], [9.499, 1.388, 21.88], [0.373, 9.666, 18.283], [7.747, 8.047, 21.39], [9.496, 1.586, 19.758], [4.247, 4.056, 22.979], [4.239, 2.799, 21.396], [5.997, 8.012, 23.342], [2.497, 1.391, 21.88], [9.45, 6.035, 15.625], [5.999, 6.638, 21.874], [4.246, 9.305, 22.976], [2.5, 5.206, 23.408], [7.825, 1.802, 17.744], [6.78, 3.793, 14.084], [0.744, 8.046, 21.392], [7.611, 8.14, 19.275], [2.218, 0.344, 18.101], [4.234, 2.844, 19.142], [6.0, 5.204, 23.402], [0.745, 2.797, 21.397], [5.73, 9.23, 19.039], [6.194, 0.428, 17.877], [5.998, 1.388, 21.878], [9.498, 2.761, 23.35], [2.495, 8.013, 23.348], [5.997, -0.048, 23.405], [2.498, -0.046, 23.406], [4.247, 0.274, 21.586], [7.747, 2.796, 21.394], [8.028, 9.744, 18.137], [5.698, 8.555, 14.767], [7.817, 3.022, 19.324], [0.661, 3.071, 19.328], [4.212, 7.871, 19.299], [4.293, 6.348, 17.893], [5.505, 9.706, 16.292], [0.747, 9.302, 22.977], [7.748, 9.301, 22.975], [9.498, -0.049, 23.407], [1.178, 1.797, 14.667], [2.496, 6.8, 19.853], [5.983, 6.77, 19.804], [9.519, 0.601, 17.699], [9.508, 7.338, 19.649], [7.748, 0.272, 21.588], [8.392, 6.788, 13.653], [5.542, 3.491, 15.597], [9.497, 8.01, 23.345], [0.902, 7.854, 19.114], [2.457, 1.674, 19.773], [7.749, 4.054, 22.975], [6.714, 4.736, 16.773], [9.497, 5.204, 23.404], [6.048, 1.59, 19.689], [0.748, 4.053, 22.981], [2.606, -0.0, 16.272], [5.996, 2.764, 23.346], [4.659, 10.268, 13.633], [0.748, 0.27, 21.587], [0.75, 5.518, 21.588], [2.496, 2.763, 23.352], [9.5, 6.637, 21.875], [4.239, 8.049, 21.392], [2.708, 9.134, 18.997], [4.247, 5.522, 21.587], [5.889, 1.688, 16.095], [4.173, 7.466, 14.745], [4.251, 3.893, 17.344], [0.723, 1.817, 17.76], [4.195, 1.173, 17.978], [7.632, 4.012, 12.39], [1.463, 6.897, 14.612], [9.385, 5.097, 12.967], [9.645, 0.46, 15.726], [0.728, 6.004, 15.956], [9.475, 4.099, 19.005], [0.983, 9.559, 14.488], [2.04, 3.296, 14.799], [9.92, 7.877, 13.224], [7.867, 6.011, 16.41], [4.108, 0.778, 15.427], [6.585, 3.624, 10.846], [3.066, 6.884, 13.548], [2.864, 5.147, 17.586], [2.37, 4.131, 18.986], [7.41, 6.756, 17.89], [5.935, 5.582, 18.271]]}, "run_times": ["melt and quench of 2 cells with the learned potential PET-MAD, 64 runs (164 atoms): 2,439 to 7,395 s each on 4 vCPUs (AMD EPYC, Intel Xeon).", "r²SCAN relaxation, 128 runs (164 atoms): 96 to 941 s each on 16 vCPUs (AMD EPYC, Intel Xeon).", "HSE06 single point, 4 runs (164 atoms): 360 to 808 s each on 16 vCPUs (AMD EPYC, Intel Xeon)."]}